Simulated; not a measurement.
{"formula": "CdGa2S4", "space_group": "I-4", "property": "relaxed structure and ground state", "method": {"name": "revPBE", "program": "dft", "in_general": "The crystal is relaxed with density functional theory in a plane-wave PAW code, using revPBE, a GGA functional, with spin. DFT starts from a learned potential's guess (PET-MAD or PET-OMat) where that lies near the starting structure, and from the starting structure too where the guess goes far. A few collinear magnetic orders are tried wherever a moment survives, and the relaxation keeps the starting symmetry unless such an order lowers it. All this is at 0 K, for perfectly ordered crystals, without zero-point energy, spin–orbit coupling, a Hubbard U or long-range dispersion forces."}, "values": {"volume_Å3_per_atom": 24.5, "density_g_per_cm3": 3.68, "formation_energy_eV_per_atom": -0.663, "band_gap_eV": 2.05, "least_direct_gap_eV": 2.05, "magnetic_order": "none"}, "structure": {"cell": {"a": 5.723, "c": 10.474}, "sites": [["Cd", "2a", 0, 0, 0], ["Ga", "2b", 0, 0, 0.5], ["Ga", "2c", 0, 0.5, 0.25], ["S", "8g", 0.2369, 0.2235, 0.6334]], "relaxed_in": "revPBE", "starting_structure": "a measured one from the Crystallography Open Database", "before_relaxation": {"space_group": "I-4", "cell": {"a": 5.576, "c": 10.074}, "sites": [["Cd", "2a", 0, 0, 0], ["Ga", "2b", 0, 0, 0.5], ["Ga", "2c", 0, 0.5, 0.25], ["S", "8g", 0.23, 0.24, 0.64]]}}, "measured": ["Measured at an unlisted temperature: a = 5.576 Å and c = 10.074 Å (Hahn et al., Zeitschrift für anorganische und allgemeine Chemie 279, 241, 1955; COD 1537372). The relaxed volume is 9.5% larger. In the measured cell, the relaxed fractional coordinates put every atom within 0.12 Å of its measured place."], "notes_on_the_results": {"notes": ["Relaxed CdGa₂S₄: space group I-4, 7 atoms in the primitive cell, 24.50 Å³ per atom, 3.68 g/cm³", "Neighbours: Cd has 4 S at 2.59 Å [CdS₄ tetrahedron, angles 107 to 115°]. Ga1 has 4 S at 2.33 Å [GaS₄ tetrahedron]. Ga2 has 4 S at 2.32 Å [GaS₄ tetrahedron, angles 106 to 117°]. S has 2 Ga at 2.32 and 2.33 Å (113° apart) and 1 Cd at 2.59 Å. The shortest Cd–Ga distance is 3.88 Å and Ga–Ga 3.88 Å.", "Formation energy: −0.663 eV per atom, from hcp Cd (space group P6_3/mmc), α-Ga (space group Cmce) and orthorhombic S₈ (space group Fddd).", "Magnetism: no moments survive from a start with parallel spins.", "Band gap (revPBE): 2.05 eV, direct, at Γ."]}, "run_times": {"this_calculation": ["revPBE single point, 2 runs (7 atoms): 6 s (4×4×4 k-mesh, spin-polarised) and 6 s (245 k-points) on 4 vCPUs (AMD EPYC).", "revPBE relaxation (7 atoms, 4×4×4 k-mesh, 6 steps): 10 s on 4 vCPUs (AMD EPYC).", "revPBE single point with band energies, 2 runs (7 atoms, 4×4×4 k-mesh): 7 s (bands at 62 k-points) and 7 s (bands at 18 k-points) on 4 vCPUs (AMD EPYC).", "Together these used 2.4 vCPU-minutes."]}}